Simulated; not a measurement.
{"formula": "Ba2InSb2", "space_group": "Cmc2_1", "property": "orbital make-up of the electronic states", "method": {"name": "r²SCAN+rVV10, with Löwdin's projections of the states", "program": "our DFT code", "known_error": "In our tests on 61 crystals, our DFT code and VASP agreed within 0.05 eV on a centre and 1 point on a share nine times in ten, but another choice of orbitals often changes a share by 10 to 60% of itself, and typically moves a centre by 0.1 eV, or by 0.3 for an early metal's d and 0.7 for a metal's p."}, "notes": ["Our DFT code projects the states on free atoms' orbitals, made orthogonal by Löwdin's method, and our own script averages over energy, so counts and shares are approximate.", "A shell's centre is the mean energy of the middle 80% of its filled states, over all its element's atoms, and its marks are the means around their 10% and 90% points. Its count includes its share of the bonds, so a formally empty shell has one too.", "Energies are from the Fermi level, and states are counted down to −17 eV. A shell may have gaps between its marks, so its centre is a mean and needn't be a level. Weight in a distant band can pull a mark far out, and the centre too.", "Densities of states are of both spins, and are converged to about 5%, except beside narrow peaks and in dips. Those at the Fermi level are averaged over about 0.1 eV, so beside a steep edge they take in its tail.", "The rest of the states lies in shells that aren't named, such as most elements' outer s, or in no orbital, as between the atoms. Most metals' empty p shells aren't projected on, so their neighbours' counts and shares take in part of that weight.", "The empty d shell of Ba is projected on for the shares, and not for the counts.", "The d shell of Ba is wide enough to take in part of the neighbours' states, so its weight at the Fermi level can be too high.", "These states are calculated without spin–orbit coupling, which would split Ba 5p, In 5p and Sb 5p."], "values": {"filled_shells": {"Ba 5p": {"electrons_per_atom": 6.0, "centre_eV": -14.35, "lower_mark_eV": -14.6, "upper_mark_eV": -14.0}, "In 5s": {"electrons_per_atom": 1.4, "centre_eV": -5.69, "lower_mark_eV": -9.7, "upper_mark_eV": -1.3}, "In 5p": {"electrons_per_atom": 2.1, "centre_eV": null, "lower_mark_eV": null, "upper_mark_eV": -1.3}, "Sb 5s": {"electrons_per_atom": 1.7, "centre_eV": -9.24, "lower_mark_eV": -10.1, "upper_mark_eV": -6.6}, "Sb 5p": {"electrons_per_atom": 4.3, "centre_eV": -2.27, "lower_mark_eV": -4.5, "upper_mark_eV": -1.2}}, "states_at_the_fermi_level_per_eV_per_atom": 0.31, "mean_states_per_eV_per_atom_in_ranges_from_the_fermi_level": {"−1.5 to 0 eV": 0.26, "−0.3 to 0 eV": 0.34, "0 to 0.3 eV": 0.23, "0 to 1.5 eV": 0.64}, "shares_at_the_fermi_level_percent": {"Sb 5p": 33, "Ba 5d": 29, "In 5s": 16, "In 5p": 11, "Sb 5s": 4, "the rest": 6}, "states_at_the_fermi_level_per_eV_per_atom_of_its_element": {"Ba 5d": 0.23, "In 5s": 0.26, "In 5p": 0.17, "Sb 5s": 0.029, "Sb 5p": 0.26}}, "structure": {"cell": {"a": 4.783, "b": 17.908, "c": 9.274}, "sites": [["Ba", "4a", 0, 0.0375, 0], ["Ba", "4a", 0, 0.1981, 0.3616], ["In", "4a", 0, 0.408, 0.145], ["Sb", "4a", 0, 0.1758, 0.7361], ["Sb", "4a", 0, 0.4451, 0.786]], "relaxed_in": "r²SCAN+rVV10", "starting_structure": "a calculated one from the Alexandria database"}, "ground_state": {"method": "r²SCAN+rVV10", "program": "our DFT code", "energy_above_hull_meV_per_atom": 85, "magnetic_order": "none"}, "notes_on_the_results": {"notes": ["Part of In 5p lies far down, among the s bands, which pull its lower mark down to −10.0 eV, and can pull its centre too, which comes out at −3.81 eV, so neither is given as a value.", "Within 1.5 eV of the Fermi level the density of states, per eV and atom and averaged over about 0.1 eV, is highest (1.16) at +1.05 eV. Within 1.5 eV of the Fermi level it is lowest (0.073) at −0.95 eV."]}, "run_times": {"this_property": ["Our DFT code, r²SCAN+rVV10 single point with density of states, 2 runs (10 atoms, 256 k-points, 1,372-point k-mesh for the density of states): 2.0 to 2.2 min each on 16 vCPUs (AMD EPYC).", "Of these, the runs added for the analysis of the shells (methods run: r²SCAN+rVV10) used 33 vCPU-minutes.", "Of these, the runs added for the analysis of the Fermi level (methods run: r²SCAN+rVV10) used 35 vCPU-minutes.", "A calculation may also rest on runs that weren't added for it."]}}